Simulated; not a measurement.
{"film": "amorphous In–Zn oxide (In:Zn = 1:3)", "defect": "an oxygen vacancy", "method": "Plane-wave PAW DFT in VASP 6.6.1, with the potentials In_d, Ga_d_GW, Zn, O and H, at 450 eV, in a periodic amorphous cell of about 72 metal atoms, made self-consistent at the one k-point (¼, ¼, ¼). Each run begins with a rough one in PBEsol, which in a charged cell gives a BRMIX warning, as it starts from neutral atoms. Every run is a single point at a structure that r²SCAN relaxed in our DFT code, in a cell that a learned potential had quenched. A defect's structure is a minimum from a search about one site. It needn't be the lowest there, nor its charge the stable one. The cell has one defect for about 100 O, and a uniform background cancels any charge. Its O are matched to the perfect film's by the least movement, which also names any vacant site, and a distance from the defect is from the nearest of that site and its H. r²SCAN and LAK are meta-GGAs, and HSE06 is a screened hybrid. A quadrupole coupling, as NMR sees it, is C_Q = eQV_zz/h, where V_zz is the largest principal value in size of the electric field gradient at the nucleus, with the atoms at rest and no spin. η is that tensor's asymmetry, from 0 to 1, and near 1 the sign of C_Q means little. Q is 2.85783 for ²H, −25.58 for ¹⁷O, 772 for ¹¹⁵In, 107 for ⁷¹Ga and 122 for ⁶⁷Zn, in mb (Pyykkö, Mol. Phys. 116, 1328, 2018), the last good to 8%. The cores are frozen, so their polarisation is left out. The atoms described are any H, any hydroxyl's O, the nearest metal to any H on metal and, where electrons are trapped, the nearby metal or pair of metals whose spheres gain most s electrons in r²SCAN. Beside an H, those must also match the metals that hold the electrons in our DFT code. If that leaves no O or no metal, the most changed one is added, which is that within 4 Å whose 1s level the defect moves most, up or down. In, Ga and Zn count as bonded to O within 2.65, 2.35 and 2.5 Å, and to H within 2.45, 2.2 and 2.25, and H to O within 1.3.", "film's_making": "The film is modelled by 7 cubic, periodic and stoichiometric cells of 153 atoms, with no surface and no hydrogen of their own. A learned potential cooled each from a melt, at 30 K/ps from 1,900 to 700 K, at no pressure. Most compositions were cooled more slowly, but those like this one then tend to crystallise. 3 more of this film's cells were dropped for beginning to crystallise. r²SCAN relaxed the cells to zero pressure, though a cube keeps a shear stress of about 1 GPa, and aged them: it put a vacancy (neutral, and +2) or a proton at each O, or a hydride beside each metal atom, relaxed, undid that and relaxed again, and kept any form that was over 0.04 eV lower with no O–O or metal–metal bond. A wider search can still find lower ones. A sputtered or ALD film isn't made so, and its structure may differ.", "known_errors": "Against PySCF's r²SCAN with all electrons in 11 small molecules, the gradients at In, Ga and Zn were on average 10 to 12% too small with the usual potentials, and 2 to 4% with semicore ones, which free the next s and p shells. With either they were about 4% too small at O, and 3% too large at H. In four cells of amorphous InGaZnO₄, semicore potentials raised In's by 10%, Ga's by 9% and Zn's by 4%. No value here is corrected for that. In five defects' cells with the usual potentials, a cutoff of 600 eV or four k-points moved an element's in r²SCAN by under 1% on average. No larger cell was tried, and no second code has repeated a film.", "lab_check": "Against seven measured couplings of Zn, Ga and O in crystalline oxides and hydroxides, r²SCAN's median miss was 20%, which misses our bar of 15%, LAK's 20% and HSE06's 18%. r²SCAN's were 20 to 26% too small at three Ga, 43% at the one Zn, and up to 17% too large at three O. With semicore potentials, which we tried afterwards, its median miss was 18%. We found none at In or H, or in a film.", "series": "Quadrupole couplings: oxygen vacancies in amorphous In–Zn oxide (In:Zn = 1:3)", "cell": {"name": "cell 2, site 141", "atoms_with_no_defect": "In18 Zn54 O81", "side_Å": 12.27, "film's_density_g/cm³": 6.03}, "charge": "0", "metals_about_the_vacant_site_in_the_perfect_film": "InZn3", "atoms_within_4_Å_of_the_defect_or_described_below,_by_their_numbers_in_this_cell,_xyz_in_Å": "the vacant site: 0.00 0.00 0.00; Zn 18: 0.33 -1.26 1.21; Zn 56: 0.07 1.68 0.60; Zn 32: -1.81 0.03 -0.10; In 6: 1.40 0.05 -1.66; O 86: 1.37 -1.79 -0.36; O 143: -2.23 -0.13 1.91; Zn 61: 2.75 0.36 1.45; O 128: 1.92 2.12 1.34; O 142: 1.80 -0.97 2.51; O 91: -2.70 1.48 -1.09; O 90: 0.16 -1.60 -2.84; O 120: 0.22 1.42 -2.95; O 137: -0.10 3.32 -0.50; O 136: 3.36 -0.02 -0.40; O 150: -2.98 -1.34 -0.99; Zn 34: 0.49 -3.04 -1.55; O 76: -0.56 -2.78 2.13; O 133: -0.79 2.83 2.09; O 77: 2.49 2.13 -1.61; Zn 30: -1.60 1.23 3.12; Zn 57: -1.74 1.61 -3.02; In 15: -2.01 -1.83 -2.80; Zn 44: 3.36 -1.91 -0.52; Zn 31: -2.06 3.27 -0.68; O 121: -1.39 -3.53 -1.04", "about_this_form": ["In r²SCAN this form's highest filled level lies 0.3 to 0.7 eV under the conduction edge. ", "The film doesn't go back once this defect is undone, so its changes include a lasting rearrangement."], "nuclei": [{"nucleus": "¹⁷O of atom 90", "is": "the most changed O within 4 Å", "neighbours_(and_how_many_O_each_metal_has)": "Zn at 1.96 Å (4 O), In at 2.18 Å (6 O), In at 2.26 Å (6 O), In at 2.38 Å (6 O)", "from_the_defect_Å": 3.27, "in_the_perfect_film": "Zn at 1.92 Å (4 O), In at 2.23 Å (6 O), In at 2.24 Å (5 O), In at 2.38 Å (6 O)", "moved_from_there_Å": 0.17, "in_the_perfect_film_in_r²SCAN": {"C_Q_MHz": -1.53, "η": 0.32}, "C_Q_MHz": {"r²SCAN": 2.13, "LAK": 2.08, "HSE06": 2.25}, "η": {"r²SCAN": 0.22, "LAK": 0.23, "HSE06": 0.25}}, {"nucleus": "⁶⁷Zn of atom 56", "is": "a metal with a share of the trapped electrons", "neighbours": "O at 1.98, 2.04 and 2.07 Å; nearest metal Zn at 2.60 Å", "from_the_defect_Å": 1.79, "in_the_perfect_film": "O at 1.95, 1.95, 2.00 and 2.02 Å; nearest metal Zn at 2.90 Å", "moved_from_there_Å": 0.18, "s_electrons_gained_in_r²SCAN": 0.05, "in_the_perfect_film_in_r²SCAN": {"C_Q_MHz": -14.6, "η": 0.82}, "C_Q_MHz": {"r²SCAN": -10.7, "LAK": -11.9, "HSE06": -12.0}, "η": {"r²SCAN": 0.94, "LAK": 0.85, "HSE06": 0.83}}], "other_atoms_within_4_Å": {"columns": "the atom (and its neighbours), its distance from the defect in Å, C_Q in MHz in the perfect film in r²SCAN, the same here in r²SCAN, LAK and HSE06, and η here in r²SCAN", "rows": ["Zn 18 (3 O, was 4 O) 1.78 12.1 15.8 15.5 15.7 0.70", "Zn 32 (3 O, was 4 O) 1.81 13.8 16.5 16.6 16.6 0.60", "In 6 (6 O) 2.17 157 -138 -135 -148 0.74", "O 86 (InZn3, was Zn4) 2.29 -1.76 1.77 1.72 1.75 0.73", "O 143 (InZn3) 2.94 -2.31 -1.65 -1.65 -1.73 0.62", "Zn 61 (4 O) 3.12 8.1 10.9 11.2 11.1 0.47", "O 128 (InZn3) 3.16 -1.35 1.25 -1.26 1.32 0.98", "O 142 (InZn3) 3.24 -1.27 1.70 1.59 1.76 0.30", "O 91 (Zn4) 3.26 -1.79 -2.33 -2.18 -2.32 0.26", "O 120 (In2Zn2) 3.28 1.35 1.68 1.63 1.70 0.73", "O 137 (InZn3) 3.36 -1.74 1.61 1.53 -1.78 0.94", "O 136 (InZn3, was InZn2) 3.38 4.88 1.73 1.71 1.77 0.31", "O 150 (InZn3) 3.42 3.06 3.73 3.55 3.87 0.20", "Zn 34 (4 O) 3.45 -19.9 -14.0 -14.1 -14.4 0.75", "O 76 (Zn4) 3.54 1.77 2.07 2.03 2.06 0.68", "O 133 (InZn4) 3.61 2.41 2.38 2.37 2.39 0.56", "O 77 (In3Zn) 3.65 1.61 -1.86 -1.75 -1.97 0.72", "Zn 30 (4 O) 3.71 20.7 21.8 22.2 22.1 0.57", "Zn 57 (5 O) 3.84 19.1 19.6 20.2 19.8 0.58", "In 15 (6 O, was 5 O) 3.90 271 -226 -224 -240 0.79", "Zn 44 (4 O) 3.90 17.9 -19.2 -19.3 -19.9 0.23", "Zn 31 (4 O) 3.93 19.3 19.9 20.2 20.2 0.83", "O 121 (InZn4) 3.93 -1.64 1.74 1.71 1.76 0.87"]}, "run_times": ["r²SCAN ground state, with core levels and field gradients, in VASP, 2 runs (152 to 153 atoms): 330 to 473 s each on 16 vCPUs (Intel Xeon).", "LAK ground state, with core levels and field gradients, in VASP (152 atoms): 732 s on 16 vCPUs (Intel Xeon).", "HSE06 ground state, with core levels and field gradients, in VASP (152 atoms): 2,071 s on 16 vCPUs (AMD EPYC)."]}